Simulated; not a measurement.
{"formula": "AsS2", "space_group": "C2/m", "property": "spin–orbit splittings at the band edges", "method": {"name": "r²SCAN with spin–orbit coupling", "program": "dft", "known_error": "In our tests on 11 semiconductors with no atom heavier than tellurium, r²SCAN's split-off energies were typically 5% under the measured ones (in Carrier and Wei, arXiv:cond-mat/0403409), while its gaps are usually too narrow, and its spin splittings have had only one test against measurement (Sakano et al., arXiv:1205.3005)."}, "notes": ["The bands, and so the gap, were made self-consistent with spin–orbit coupling, with no atom moved.", "The crystal has an inversion, which with time reversal keeps every level twofold, so no band's spins are split.", "Coordinates of k are in the reciprocal axes of the conventional cell.", "The remaining notes are on the crystal's structure and ground state.", "The gap in r²SCAN+rVV10 is typically 20 to 30% too narrow, by our tests."], "structure": {"cell": {"a": 14.67, "b": 3.686, "c": 11.421, "beta": 123.25}, "sites": [["As", "4i", 0.1286, 0, 0.4382], ["As", "4i", 0.1812, 0, 0.0598], ["S", "4i", 0.1718, 0, 0.8567], ["S", "4i", 0.2917, 0, 0.643], ["S", "4i", 0.4161, 0, 0.4415], ["S", "4i", 0.4691, 0, 0.0624]], "relaxed_in": "r²SCAN+rVV10", "starting_structure": "a guess, made by putting other elements into another crystal's structure, and relaxing or resizing it with learned potentials"}, "values": {"r²SCAN_gap_without_the_coupling_eV": 1.22, "r²SCAN_gap_with_the_coupling_eV": 1.21, "valence_top_at": "near k = (1, 0.23, 0)", "conduction_bottom_at": "near k = (0.58, 0, −0.35)", "valence_spin_splitting_meV": 0, "valence_spin_splitting_coefficient_α_eV_Å": 0, "conduction_spin_splitting_meV": 0, "conduction_spin_splitting_coefficient_α_eV_Å": 0}, "ground_state": {"method": "r²SCAN+rVV10", "program": "dft", "energy_above_hull_meV_per_atom": 59, "magnetic_order": "none"}, "notes_on_the_results": {"notes": ["Without the coupling, neither edge is a threefold level that lies clear of the other bands, so no split-off energy is given.", "The remaining notes are on the crystal's structure and ground state.", "Another structure of this formula, one from OQMD in space group C2, lies 44 meV per atom below the crystal.", "Another structure of this formula, one from the Materials Project in space group P2_1, whose strongest bonds, judged by their lengths, form chains, lies 41 meV per atom below the crystal."]}, "run_times": {"this_property": ["r²SCAN single point, 2 runs (12 atoms): 5 s (36 k-points) and 13 s (144 k-points) on 4 vCPUs (AMD EPYC).", "r²SCAN single point with band energies (12 atoms, 36 k-points, bands at 85 k-points): 8 s on 16 vCPUs (AMD EPYC).", "r²SCAN single point with band energies, 4 runs (12 atoms, 36 k-points): from 9 s (bands at 17 k-points) to 12 s (bands at 44 k-points) on 4 vCPUs (AMD EPYC), summing to 45 s.", "r²SCAN+SOC single point with band energies (12 atoms, 36 k-points, with a search for the band edges over many further k-points): 17 s on 16 vCPUs (AMD EPYC).", "Together these used 11 vCPU-minutes."]}}